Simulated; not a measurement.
{"formula": "La6CoRhIn2", "space_group": "P-1", "property": "magnetic ground state among collinear orders", "method": {"name": "r²SCAN", "program": "dft", "known_error": "On metals of V to Ni other than oxides and halides in our tests, it told rightly whether a magnet has a net moment or is an antiferromagnet in 82 of 96, made strong magnets' net moments 14% too large on average, and gave moments to 13 of 22 that have no magnetic order. Its competing phases and elements may have used any of our builds. Put on one zero, their energies agreed within 0.13 meV per atom in nine of ten, but about one magnetic run in fifty ended in another state."}, "notes": ["r²SCAN puts the magnetic metals Cr, Fe and Co too low in energy beside many of their compounds, so one that has been made can seem unstable, most of all where that element is among its competing phases."], "values": {"magnetic_order": "none", "kind_of_order_is_decided_in_this_method": true, "net_moment_μB_per_formula_unit": 0.0}, "structure": {"cell": {"a": 7.528, "b": 7.574, "c": 7.681, "alpha": 120.26, "beta": 118.6, "gamma": 89.76}, "sites": [["La", "2i", 0.1858, 0.7036, 0.9415], ["La", "2i", 0.2523, 0.197, 0.504], ["La", "2i", 0.2938, 0.241, 0.0533], ["Co", "1a", 0, 0, 0], ["Rh", "1e", 0.5, 0.5, 0], ["In", "2i", 0.2514, 0.746, 0.5038]], "relaxed_in": "r²SCAN", "starting_structure": "a calculated one from the Alexandria database"}, "ground_state": {"method": "r²SCAN", "program": "dft", "energy_above_hull_meV_per_atom": 65}, "notes_on_the_results": {"notes": ["No lower state came from starting with parallel or opposed spins."]}}